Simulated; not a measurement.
{"formula": "BaCaMgSe3", "space_group": "Cmcm", "property": "band gap under pressure", "method": {"name": "r²SCAN+rVV10, from cells of slightly less and more volume with the shape and atoms relaxed, at 0 K", "program": "dft", "known_error": "In our tests of r²SCAN on nine mostly stiff crystals without moments, the gap's dE/d ln V was on average 1.0 eV from the measured one and its dE/dP 7 meV per GPa, though a soft crystal's error per GPa can be many times that."}, "notes": ["The remaining notes are on the crystal's structure and ground state.", "The gap in r²SCAN+rVV10 is typically 20 to 30% too narrow, by our tests."], "caution": "Some of these results are doubtful; see the notes after them.", "values": {"gap_slope_with_pressure_meV_per_GPa": -53.6, "gap_slope_with_log_volume_eV": 1.93, "least_direct_gap_slope_with_log_volume_eV": 1.34, "hydrostatic_bulk_modulus_GPa": 36.0}, "structure": {"cell": {"a": 4.317, "b": 14.26, "c": 10.95}, "sites": [["Ba", "4c", 0, 0.2504, 0.25], ["Ca", "4a", 0, 0, 0], ["Mg", "4c", 0, 0.5292, 0.25], ["Se", "4c", 0, 0.927, 0.25], ["Se", "8f", 0, 0.3648, 0.5659]], "relaxed_in": "r²SCAN+rVV10", "starting_structure": "a calculated one from the Open Quantum Materials Database"}, "ground_state": {"method": "r²SCAN+rVV10", "program": "dft", "energy_above_hull_meV_per_atom": 49, "band_gap_eV": 2.37, "magnetic_order": "none"}, "notes_on_the_results": {"notes": ["With 2% less and more volume (steps of 0.02 in ln V), and the shape and atoms relaxed, the pressure changes by +0.76 and −0.68 GPa, which is a bulk modulus of 36.0 GPa. Each 1% of volume changes a by 0.18%, b by 0.36% and c by 0.46%.", "The r²SCAN+rVV10 gap changes by −41 meV when squeezed and by +36 meV when stretched, so dE/d ln V is 1.93 eV and dE/dP is −53.6 meV per GPa.", "The least direct gap changes by −29 meV when squeezed and by +25 meV when stretched, so its dE/d ln V is 1.34 eV and its dE/dP is −37.3 meV per GPa.", "In this method a strain lowers the structure's energy, so it is mechanically unstable, and these results are for it with its symmetry kept."]}, "run_times": {"this_property": ["r²SCAN+rVV10 relaxation in a fixed cell, 6 runs (12 atoms, 108 k-points): from 9 s (1 step) to 22 s (5 steps) on 16 vCPUs (AMD EPYC), summing to 1.7 min.", "r²SCAN+rVV10 single point with band energies, 3 runs (12 atoms, bands at 55 k-points): from 9 s (24 k-points) to 11 s (48 k-points) on 16 vCPUs (AMD EPYC), summing to 30 s.", "Together these used 35 vCPU-minutes."]}}